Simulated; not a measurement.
{"formula": "Y2CuB4O10", "space_group": "P2_1/c", "property": "relaxed structure and formation energy", "method": {"name": "r²SCAN", "program": "dft", "known_error": "On oxides and halides in our tests, it missed measured formation enthalpies by 0.07 eV per atom and volumes by 1% on average. Its competing phases and elements may have used any of our builds. Put on one zero, their energies agreed within 0.13 meV per atom in nine of ten, but about one magnetic run in fifty ended in another state."}, "notes": ["A learned potential took the relaxation's first steps, and DFT finished it. No distortion of lower symmetry was looked for, except any that an order of spins or orbitals brings, so the crystal may be unstable against one.", "The hull is built from a list of measured and predicted phases of these elements, in the same method. Most of those were relaxed by a learned potential and then loosely by DFT, which in a few left the potential's cell as it was.", "In our tests the cohesive energies of 22 transition metals missed by 0.4 eV per atom on average, and a compound carries its elements' errors in proportion.", "A label such as B1 counts that element's sites, in the structure's order.", "Our list of phases has no other structure of this formula, so none was compared.", "r²SCAN can choose the wrong magnetic order, or give one to a crystal that really has none."], "caution": "Some of these results are doubtful; see the notes after them.", "structure": {"cell": {"a": 4.567, "b": 7.258, "c": 9.321, "beta": 90.58}, "sites": [["Y", "4e", 0.0035, 0.1042, 0.6659], ["Cu", "2a", 0, 0, 0], ["B", "4e", 0.4615, 0.7336, 0.082], ["B", "4e", 0.4711, 0.0987, 0.1603], ["O", "4e", 0.2155, 0.5894, 0.3365], ["O", "4e", 0.2315, 0.6125, 0.0432], ["O", "4e", 0.3224, 0.5864, 0.6374], ["O", "4e", 0.3432, 0.1675, 0.2982], ["O", "4e", 0.3563, 0.2203, 0.0447]], "relaxed_in": "r²SCAN", "before_relaxation": {"source": "a guess, made by putting other elements into another crystal's structure, and relaxing or resizing it with learned potentials", "space_group": "P2_1/c", "cell": {"a": 4.574, "b": 7.254, "c": 9.301, "beta": 90.62}, "sites": [["Y", "4e", 0.0044, 0.1053, 0.6663], ["Cu", "2a", 0, 0, 0], ["B", "4e", 0.4608, 0.7322, 0.0812], ["B", "4e", 0.4708, 0.0992, 0.1604], ["O", "4e", 0.2159, 0.5891, 0.3363], ["O", "4e", 0.2293, 0.613, 0.0432], ["O", "4e", 0.3212, 0.5858, 0.6364], ["O", "4e", 0.3442, 0.1671, 0.2986], ["O", "4e", 0.3576, 0.2217, 0.0453]]}}, "values": {"formation_energy_eV_per_atom": -2.844, "energy_above_hull_meV_per_atom": 3, "cohesive_energy_eV_per_atom": 6.69, "band_gap_eV": 1.39, "gap_is_direct": false, "least_direct_gap_eV": 1.42, "density_g_per_cm3": 4.78, "volume_Å3_per_atom": 9.09, "magnetic_order": "ferromagnetic", "kind_of_order_is_decided_in_this_method": false, "net_moment_μB_per_formula_unit": 1.0, "dimensions_of_bonding": 3, "is_polar": false, "nearest_neighbours_Å": {"B–O": 1.41, "Cu–O": 1.93, "Y–O": 2.21}, "neighbours": {"Y": "8 O at 2.21 to 2.58 Å [1 more O at 3.40 Å]", "Cu": "6 O (2 at 1.93, 2 at 2.04 and 2 at 2.32 Å)", "B1 and B2": "4 O at 1.41 to 1.54 Å", "O1": "1 B at 1.43 Å, 1 Cu at 1.93 Å (B–O–Cu 121°) and 2 Y at 2.33 and 2.44 Å", "O2": "1 B at 1.41 Å and 2 Y at 2.21 and 2.22 Å", "O3": "2 B at 1.52 and 1.54 Å (128° apart), 1 Cu at 2.04 Å and 1 Y at 2.38 Å", "O4": "2 B at 1.50 Å (121° apart) and 2 Y at 2.55 and 2.58 Å", "O5": "2 B at 1.48 and 1.49 Å (121° apart), 1 Cu at 2.32 Å and 1 Y at 2.35 Å"}, "shortest_distances_of_other_pairs_Å": {"Y–Cu": 3.21, "Y–Y": 3.44}, "lowest_mixture_of_other_formulas": [{"formula": "YBO3", "space_group": "Cmcm", "share_of_atoms": 0.588, "formation_energy_eV_per_atom": -3.377, "structure_is_from": "the Materials Project"}, {"formula": "CuB2O4", "space_group": "I-42d", "share_of_atoms": 0.412, "formation_energy_eV_per_atom": -2.092, "structure_is_from": "the Materials Project"}], "energy_above_that_mixture_meV_per_atom": 3}, "notes_on_the_results": {"notes": ["The lowest orders that were compared lie within 1 meV per magnetic atom of each other, so in this method the crystal would order only below about 10 K, if at all, unless other pairs of spins couple more strongly.", "Through its 8 O, Y shares edges with 3 Y, 2 Cu and 2 B, and corners with 8 B. Through its 6 O, Cu shares edges with 4 Y and 2 B, and corners with 6 B. Through its 4 O, B1 shares corners with 6 Y, 2 Cu and 3 B (B–O–B 121 to 128°). Through its 4 O, B2 shares edges with 2 Y and 1 Cu, and corners with 2 Y, 1 Cu and 3 B (B–O–B 121 to 128°).", "The formation energy is relative to hcp Y (ferromagnetic in r²SCAN, unlike the real metal; the moments lower that metal by about 40 meV per Y atom), fcc Cu, α-rhombohedral B and O₂ molecules.", "The relaxed crystal is itself among the listed phases, one built by analogy with a form of Ho₂CuB₄O₁₀.", "The magnetic order is undecided, since the lowest states are too close to rank with confidence.", "The band gap is indirect, from Γ to the zone-boundary point k = (0.5, 0, 0). Both edges of the gap belong to the minority spin. The least direct gap within one spin lies at the zone-boundary point k = (0.5, 0, 0). Here k is in the reciprocal axes of the conventional cell.", "Without a U, the gap in r²SCAN of a compound with moments on an open d shell can be several times too narrow."]}, "run_times": {"relaxation_and_ground_state": ["The learned potential PET-MAD, first guess at the structure, which DFT may not use (34 atoms): 17 s on 4 vCPUs (AMD EPYC).", "r²SCAN single point, 13 runs (spin-polarised): from 9 s (34 atoms, 36 k-points) to 63 s (68 atoms, 60 k-points) on 16 vCPUs (AMD EPYC), summing to 5.2 min.", "r²SCAN single point (34 atoms, 36 k-points, light settings): 19 s on 4 vCPUs (AMD EPYC).", "r²SCAN relaxation (34 atoms, 36 k-points, spin-polarised, 6 steps): 19 s on 16 vCPUs (AMD EPYC).", "r²SCAN single point with band energies, 2 runs (34 atoms, 120 k-points, spin-polarised): 38 s (bands at 89 k-points) and 47 s (bands at 51 k-points) on 16 vCPUs (AMD EPYC).", "Together these used 1.9 vCPU-hours."]}}